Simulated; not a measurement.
{"formula": "NH4NaSO4·2H2O", "space_group": "P2_12_12_1", "property": "spin–orbit splittings at the band edges", "method": {"name": "r²SCAN with spin–orbit coupling", "program": "dft", "known_error": "In our tests on 11 semiconductors with no atom heavier than tellurium, r²SCAN's split-off energies were typically 5% under the measured ones (in Carrier and Wei, arXiv:cond-mat/0403409), while its gaps are usually too narrow, and its spin splittings have had only one test against measurement (Sakano et al., arXiv:1205.3005)."}, "notes": ["The bands, and so the gap, were made self-consistent with spin–orbit coupling, with no atom moved.", "Coordinates of k are in the reciprocal axes of the conventional cell.", "The remaining notes are on the crystal's structure and ground state.", "The gap in r²SCAN+rVV10 is typically 20 to 30% too narrow, by our tests."], "structure": {"cell": {"a": 6.193, "b": 8.011, "c": 12.637}, "sites": [["Na", "4a", 0.0813, 0.2315, 0.4873], ["N", "4a", 0.1361, 0.1451, 0.1568], ["H", "4a", 0.0011, 0.2203, 0.1582], ["H", "4a", 0.1268, 0.6001, 0.824], ["H", "4a", 0.1601, 0.4724, 0.9133], ["H", "4a", 0.1407, 0.0665, 0.2215], ["H", "4a", 0.2065, 0.7676, 0.1981], ["H", "4a", 0.2675, 0.5934, 0.1527], ["H", "4a", 0.1385, 0.0769, 0.0876], ["H", "4a", 0.2661, 0.2253, 0.1578], ["S", "4a", 0.1235, 0.1071, 0.884], ["O", "4a", 0.0731, 0.5828, 0.6828], ["O", "4a", 0.1087, 0.2668, 0.9403], ["O", "4a", 0.1406, 0.9677, 0.9607], ["O", "4a", 0.1718, 0.592, 0.8977], ["O", "4a", 0.1833, 0.8939, 0.3133], ["O", "4a", 0.1955, 0.6985, 0.1347]], "relaxed_in": "r²SCAN+rVV10", "starting_structure": "a measured one from the Crystallography Open Database"}, "values": {"r²SCAN_gap_without_the_coupling_eV": 5.81, "r²SCAN_gap_with_the_coupling_eV": 5.81, "valence_top_at": "near k = (0.29, 0, 0)", "conduction_bottom_at": "Γ", "valence_spin_splitting_meV": 2, "conduction_spin_splitting_meV": 0, "conduction_spin_splitting_coefficient_α_eV_Å": "under 0.05"}, "ground_state": {"method": "r²SCAN+rVV10", "program": "dft", "energy_above_hull_meV_per_atom": 1, "magnetic_order": "none"}, "notes_on_the_results": {"notes": ["Without the coupling, neither edge is a threefold level that lies clear of the other bands, so no split-off energy is given.", "Spins at the valence edge: the band's two branches lie 1.9 meV apart. The edge is a valley away from the k-points at which time reversal makes them meet, so it has no linear coefficient.", "Spins at the conduction edge: the band's two branches lie within 1 meV of each other. Near Γ they have no splitting that is linear in k, or one with a coefficient under 0.05 eV Å.", "The remaining notes are on the crystal's structure and ground state.", "Its volume ends 5% smaller than in the measured structure from which it began. The calculation leaves out thermal and zero-point expansion."]}, "run_times": {"this_property": ["r²SCAN single point, 2 runs (68 atoms): 11 s (18 k-points) and 27 s (72 k-points) on 16 vCPUs (AMD EPYC).", "r²SCAN single point with band energies, 2 runs (68 atoms, 18 k-points): 17 s (bands at 11 k-points) and 38 s (bands at 43 k-points) on 16 vCPUs (AMD EPYC).", "r²SCAN+SOC single point with band energies (68 atoms, 18 k-points, with a search for the band edges over many further k-points): 3.5 min on 16 vCPUs (AMD EPYC).", "Together these used 82 vCPU-minutes."]}}